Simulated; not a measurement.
{"title": "Ligand's removal by a reducing agent's fragment, on bare Al(111): first SiMe₃Cl dissociates at its bond to Cl; and in this step the two parts join again and leave", "sort": "ligand's removal by a reducing agent's fragment", "process": "Steps of this sort occur in the reducing step of a metal's deposition. These molecules and this surface are one of many combinations that were calculated for comparison, and need not be a working process.", "equation": "Cl* + SiMe₃* → SiMe₃Cl", "notation": "A star marks what is bound to the surface. Me is methyl.", "surface": "bare Al(111), carrying the product of SiMe₃Cl → SiMe₃* + Cl*. Its Si atom is bonded to one Al of the face's own", "molecules": ["SiMe₃Cl, chlorotrimethylsilane"], "series": [{"series": "on several surfaces: first SiMe₃Cl dissociates at its bond to Cl; and in this step the two parts join again and leave", "what_changes": "the surface", "here": "bare Al(111)"}, {"series": "on bare Al(111): first SiMe₃L dissociates at its bond to L; and in this step the two parts join again and leave", "what_changes": "the ligand L", "here": "Cl"}, {"series": "on bare Al(111): first a precursor of Si dissociates at its bond to Cl; and in this step the two parts join again and leave", "what_changes": "the rest of the precursor", "here": "SiMe₃Cl"}], "method": {"slab": "The slab was cut from the bulk crystal, with 4 atomic layers. The lowest 2 are held at the bulk's places. The cell has r²SCAN+rVV10's own lattice constants. For this record DFT relaxed all but the 32 held atoms of the slab's 78 (Al₆₄SiC₃H₉Cl), in a periodic cell of 11.28 by 11.28 Å at 120° (1.10 nm²) that is 27.5 Å high.", "dft": "Plane-wave PAW DFT in our DFT code, with a cutoff of 510 eV (around which the plane waves fade out), a 3×3 mesh of k-points centred on Γ, Gaussian smearing of 0.2 eV and a dipole correction. Each gas is one molecule in a box, at the same cutoff. Structures were converged on r²SCAN+rVV10's own forces, to 0.03 eV/Å unless a doubt says otherwise, by our optimiser, in which a learned potential only chooses the next point. Each energy is then a single point with a search for lower electronic states, magnetic ones included. The values in rev-vdW-DF2 and RPBE are such single points on r²SCAN+rVV10's structures, and not those methods' own minima or saddles. RPBE has no dispersion term, so can put a state that dispersion binds, as it does a large adsorbed molecule, far too high.", "search": "Paths were searched with the potential PET-MAD (PET-MAD-S 1.6, learned from r²SCAN without spin), with D3(BJ) added. From 1 choice of reacting atoms it relaxed 202 poses with the bonds half made, tried to climb from 19 of them to saddles, and drove the bonds from 20 other starts, and found 17 paths, repeats included. A second learned potential made 132 further searches for saddles. 7 of the lowest paths were then tried in DFT. The record gives one that runs downhill from the gas if there is one, and otherwise the lowest, preferring those without side reactions. Each saddle has a negative curvature in DFT, and was followed down on both sides. A lower path, or another reaction altogether, may exist.", "zero_point_terms": "They are harmonic, from the vibrations of 16 atoms at and around the reacting bonds, with all the others held. Each is for r²SCAN+rVV10's own states, and needn't suit a method whose value is between others.", "warnings": "The optimiser's points go through the program's interface for dynamics, which can warn of a trajectory's energy whenever the search jumps to an unrelated structure. A real change of electronic state at a given structure shows against its single point, and is then listed as a doubt."}, "known_errors": ["This sort of step hasn't been checked against measurements. Where 17 of our saddles' energies from the gas were set against experiments, mostly for small molecules on silicon and metals, r²SCAN+rVV10 was off by 0.38 eV on average (70% of their mean size), and too low in 16. On the same structures the error was 0.30 eV (55%) in rev-vdW-DF2, 0.28 eV (51%) in RPBE.", "In 97 random steps of this kind, searched with one potential, a second search with twice the tries found a path more than 0.1 eV lower, or one with no barrier, in 16, where barriers averaged 0.9 eV. Three slower ones hadn't ended, and neither search can find a mechanism that wasn't among its routes.", "On our structures, mostly of non-metals, VASP's single points repeated 133 of r²SCAN+rVV10's barriers to 0.008 eV on average (1% of their mean size), and 159 reaction energies to 0.012 eV (1%). A finer k-mesh moved such values by under 0.01 eV on average (under 1%), and by 0.17 eV at most.", "Energies are electronic ones, extrapolated to no smearing, with no zero-point, thermal or entropy terms and no spin–orbit coupling. They hold for this slab and coverage, and the slab's size wasn't varied for this case."], "reacting_bonds": {"site_and_mechanism": "from neighbouring sites", "bonds_to_form": ["Si65–Cl78"], "bonds_free_to_break_or_stay": ["Si65–Al51", "Cl78–Al58"]}, "outcome": "Two saddles were found on the path.", "values": [{"quantity": "barrier", "definition": "The energy of saddle 2 less that of the surface before the step. It's the path's largest rise from a minimum to a later saddle.", "eV": {"r²SCAN+rVV10": 1.25, "rev-vdW-DF2": 1.21, "RPBE": 1.17}, "agreement": "The slab's 2 methods with dispersion span 0.04 eV, or 3% of r²SCAN+rVV10's value.", "zero_point_term_to_add_eV": {"r²SCAN+rVV10": 0.01}}, {"quantity": "reverse barrier", "definition": "The energy of saddle 2 less that of the path's end. It's the largest such rise on the way back from the path's end.", "eV": {"r²SCAN+rVV10": 1.08, "rev-vdW-DF2": 0.92, "RPBE": 1.31}, "agreement": "The slab's 2 methods with dispersion span 0.16 eV, or 15% of r²SCAN+rVV10's value.", "zero_point_term_to_add_eV": {"r²SCAN+rVV10": -0.02}}, {"quantity": "reaction energy", "definition": "The energy of the products apart less that of the surface before the step. It's negative where the step releases energy. The surface after was relaxed from this path's end, and may not be in its lowest form.", "eV": {"r²SCAN+rVV10": 0.49, "rev-vdW-DF2": 0.63, "RPBE": -0.28}, "agreement": "The slab's 2 methods with dispersion agree on the sign, and span 0.14 eV, or 29% of r²SCAN+rVV10's value. RPBE, without dispersion, has the opposite sign to r²SCAN+rVV10.", "zero_point_term_to_add_eV": {"r²SCAN+rVV10": 0.01}}, {"quantity": "reaction energy before anything leaves", "definition": "The energy of the path's end less that of the surface before the step.", "eV": {"r²SCAN+rVV10": 0.17, "rev-vdW-DF2": 0.29, "RPBE": -0.14}, "agreement": "The slab's 2 methods with dispersion agree on the sign, and span 0.12 eV, or 71% of r²SCAN+rVV10's value. RPBE, without dispersion, has the opposite sign to r²SCAN+rVV10.", "zero_point_term_to_add_eV": {"r²SCAN+rVV10": 0.03}}, {"quantity": "desorption energy of what leaves", "definition": "The energy of the products apart less that of the path's end. It includes the surface's relaxation afterwards, and no barrier to it was searched for.", "eV": {"r²SCAN+rVV10": 0.32, "rev-vdW-DF2": 0.34, "RPBE": -0.14}, "agreement": "The slab's 2 methods with dispersion agree on the sign, and span 0.02 eV, or 6% of r²SCAN+rVV10's value. RPBE, without dispersion, has the opposite sign to r²SCAN+rVV10.", "zero_point_term_to_add_eV": {"r²SCAN+rVV10": -0.02}}], "rate_constants": {"about": "log₁₀ of rates in s⁻¹ over one saddle at one site, by harmonic transition-state theory. Each takes its method's energies, and r²SCAN+rVV10's quantum vibrations of the atoms that the zero-point terms cover, with those under 50 cm⁻¹ raised to that. The spread is that of the methods with dispersion. It isn't the whole error, since tunnelling, other paths, anharmonic motion and the other atoms' entropy are left out. None is given where a barrier is too low for the theory, or from a molecule that the method binds by under 3kT. They haven't been checked against measurements, and aren't rates of growth or etching.", "tables": [{"of": "From the surface before the step over saddle 2.", "rates": [{"celsius": 100, "log10_per_second": {"r²SCAN+rVV10": -5.0, "rev-vdW-DF2": -4.5, "RPBE": -3.9}, "spread_in_decades": 0.5}, {"celsius": 200, "log10_per_second": {"r²SCAN+rVV10": -1.4, "rev-vdW-DF2": -1.0, "RPBE": -0.5}, "spread_in_decades": 0.4}, {"celsius": 300, "log10_per_second": {"r²SCAN+rVV10": 1.0, "rev-vdW-DF2": 1.3, "RPBE": 1.7}, "spread_in_decades": 0.3}, {"celsius": 400, "log10_per_second": {"r²SCAN+rVV10": 2.6, "rev-vdW-DF2": 2.9, "RPBE": 3.2}, "spread_in_decades": 0.3}]}, {"of": "Backwards from the path's end over saddle 2. The molecule can desorb instead, so this doesn't rank gases by how readily they react.", "rates": [{"celsius": 100, "log10_per_second": {"r²SCAN+rVV10": -2.2, "rev-vdW-DF2": 0.0, "RPBE": null}, "spread_in_decades": 2.2}, {"celsius": 200, "log10_per_second": {"r²SCAN+rVV10": 0.9, "rev-vdW-DF2": 2.6, "RPBE": null}, "spread_in_decades": 1.7}, {"celsius": 300, "log10_per_second": {"r²SCAN+rVV10": 2.9, "rev-vdW-DF2": 4.3, "RPBE": null}, "spread_in_decades": 1.4}, {"celsius": 400, "log10_per_second": {"r²SCAN+rVV10": 4.2, "rev-vdW-DF2": 5.5, "RPBE": null}, "spread_in_decades": 1.3}]}]}, "notes": ["Where two minima follow each other on the path, the saddle between them wasn't located. They can differ in conformation or in bonding.", "A separate search over sites and conformers found no product of this equation alone that lies more than 0.05 eV below this path's."], "states": {"about": "All of these are r²SCAN+rVV10's, unless a key names another method. An atom's number is its place in the cell, and a bonded neighbour is any atom within about 1.3 times the sum of the covalent radii, which at a saddle can be a mere contact. Energies count from the surface before the step, with any arriving gas far away. An imaginary wavenumber is from DFT's curvature along a direction that the optimiser's model gave, so its size is a lower limit. Bader's charges are left out where their basins were doubtful, and on a slab with covalent bonds between like atoms, where their signs can mislead. Löwdin's are on another scale, and are too positive by the electrons that their orbitals miss, as their mean shows. Where a molecule has no bound empty level, its LUMO is a state of its box. The dipole is the whole cell's, and is positive where its positive end is on top.", "in_order": [{"state": "the surface before the step", "is": "a minimum", "energy_eV": 0.0, "lengths_Å": {"Si65–Cl78": 4.73, "Si65–Al51": 2.54, "Cl78–Al58": 2.2}, "bonded_neighbours_Å": {"Al51": "Si65 2.54, 9 Al at 2.84 to 3.01", "Al58": "Cl78 2.20, 9 Al at 2.85 to 3.11", "Si65": "C74 1.88, C70 1.88, C66 1.88, Al51 2.54", "Cl78": "Al58 2.20"}, "loewdin_charges_e": {"Al51": -0.08, "Al58": 0.26, "Si65": 0.93, "Cl78": -0.34, "mean of all atoms": 0.05}, "work_function_eV": 4.33, "dipole_e_Å": -0.14}, {"state": "the path's start", "is": "a minimum", "energy_eV": 0.0, "lengths_Å": {"Si65–Cl78": 4.85, "Si65–Al51": 2.54, "Cl78–Al58": 2.2}}, {"state": "saddle 1", "is": "a saddle", "energy_eV": 0.24, "lengths_Å": {"Si65–Cl78": 4.06, "Si65–Al51": 2.54, "Cl78–Al58": 2.65}, "angles_deg": {"Al51–Si65–Cl78": 75, "Al58–Cl78–Si65": 119}, "imaginary_wavenumber_per_cm": 49, "bonded_neighbours_Å": {"Al51": "Si65 2.54, 9 Al at 2.82 to 3.04", "Al58": "Cl78 2.65, 9 Al at 2.80 to 2.90", "Si65": "C70 1.88, C66 1.88, C74 1.89, Al51 2.54", "Cl78": "Al62 2.39, Al58 2.65"}, "loewdin_charges_e": {"Al51": -0.08, "Al58": 0.16, "Si65": 0.92, "Cl78": -0.27, "mean of all atoms": 0.05}, "work_function_eV": 4.14, "dipole_e_Å": -0.01, "other_bonds_since_the_reactants": "Al62–Cl78 formed"}, {"state": "intermediate 1", "is": "a minimum", "energy_eV": 0.14, "lengths_Å": {"Si65–Cl78": 3.86, "Si65–Al51": 2.56, "Cl78–Al58": 3.62}, "other_bonds_since_the_reactants": "Al62–Cl78 formed"}, {"state": "saddle 2", "is": "a saddle", "energy_eV": 1.25, "lengths_Å": {"Si65–Cl78": 2.49, "Si65–Al51": 3.36, "Cl78–Al58": 3.81}, "angles_deg": {"Al51–Si65–Cl78": 76, "Al58–Cl78–Si65": 127}, "imaginary_wavenumber_per_cm": 188, "bonded_neighbours_Å": {"Al51": "9 Al at 2.82 to 2.92", "Al58": "9 Al at 2.80 to 2.84", "Si65": "C66 1.86, C70 1.86, C74 1.88, Cl78 2.49", "Cl78": "Al62 2.36, Si65 2.49"}, "loewdin_charges_e": {"Al51": -0.06, "Al58": 0.05, "Si65": 1.13, "Cl78": -0.23, "mean of all atoms": 0.05}, "work_function_eV": 3.58, "dipole_e_Å": 0.33, "other_bonds_since_the_reactants": "Al62–Cl78 formed"}, {"state": "intermediate 2", "is": "a minimum", "energy_eV": 0.17, "lengths_Å": {"Si65–Cl78": 2.1, "Si65–Al51": 5.01, "Cl78–Al58": 4.22}}, {"state": "the path's end", "is": "a minimum", "energy_eV": 0.17, "lengths_Å": {"Si65–Cl78": 2.09, "Si65–Al51": 4.87, "Cl78–Al58": 5.59}, "bonded_neighbours_Å": {"Al51": "9 Al at 2.82 to 2.83", "Al58": "9 Al at 2.82 to 2.84", "Si65": "C74 1.86, C66 1.86, C70 1.86, Cl78 2.09", "Cl78": "Si65 2.09"}, "loewdin_charges_e": {"Al51": 0.07, "Al58": 0.05, "Si65": 1.25, "Cl78": -0.27, "mean of all atoms": 0.05}, "work_function_eV": 3.49, "dipole_e_Å": 0.39}, {"state": "the surface after the step", "is": "a minimum", "bonded_neighbours_Å": {"Al51": "9 Al at 2.82 to 2.83", "Al58": "9 Al at 2.82 to 2.83"}, "loewdin_charges_e": {"Al51": 0.05, "Al58": 0.05, "mean of all atoms": 0.05}, "work_function_eV": 4.14, "dipole_e_Å": 0.0}, {"state": "the leaving gas", "is": "a molecule of SiC₃H₉Cl", "lengths_Å": {"Si65–Cl78": 2.08}, "bonded_neighbours_Å": {"Si65": "C70 1.86, C66 1.86, C74 1.86, Cl78 2.08", "Cl78": "Si65 2.08"}, "bader_charges_e": {"Si65": 2.96, "Cl78": -0.81}, "loewdin_charges_e": {"Si65": 1.26, "Cl78": -0.31, "mean of all atoms": 0.04}, "homo_lumo_gap_eV": {"r²SCAN+rVV10": 7.08}}]}, "structures": {"about": "Positions in Å of the reacting groups and the atoms that hold them, with the vacuum along +z. The slab is periodic in its plane, so two bonded atoms may be printed a cell apart. The minima and saddles are r²SCAN+rVV10's.", "the path's start": "Al51 2.82 1.63 13.15; Al58 -1.41 -0.81 13.24; Al62 1.41 -0.83 12.84; Si65 2.74 1.64 15.69; C66 3.03 -0.09 16.37; H67 4.00 -0.49 16.06; H68 3.02 -0.05 17.46; H69 2.25 -0.78 16.05; C70 1.08 2.24 16.33; H71 0.84 3.25 15.98; H72 0.27 1.58 16.03; H73 1.11 2.26 17.42; C74 4.07 2.78 16.38; H75 5.08 2.48 16.07; H76 3.92 3.82 16.07; H77 4.04 2.76 17.47; Cl78 -1.42 -0.84 15.44", "saddle 1": "Al51 2.82 1.65 13.18; Al58 -1.42 -0.81 12.95; Al62 1.41 -0.82 13.04; Si65 2.98 1.85 15.71; C66 3.52 0.22 16.48; H67 4.52 -0.06 16.14; H68 3.55 0.32 17.57; H69 2.84 -0.60 16.24; C70 1.32 2.36 16.43; H71 1.00 3.34 16.06; H72 0.53 1.64 16.20; H73 1.41 2.43 17.52; C74 4.23 3.15 16.26; H75 5.24 2.93 15.92; H76 3.97 4.16 15.91; H77 4.24 3.18 17.36; Cl78 0.17 -1.01 15.07", "saddle 2": "Al51 2.81 1.63 13.03; Al58 -1.43 -0.81 12.86; Al62 1.40 -0.82 13.06; Si65 2.58 1.18 16.36; C66 3.75 0.02 17.23; H67 4.50 -0.35 16.53; H68 4.27 0.57 18.02; H69 3.24 -0.84 17.66; C70 1.01 1.63 17.25; H71 0.30 2.11 16.56; H72 0.51 0.76 17.68; H73 1.24 2.35 18.04; C74 3.53 2.80 16.20; H75 4.49 2.70 15.69; H76 2.95 3.59 15.71; H77 3.71 3.10 17.24; Cl78 1.40 -0.80 15.41", "the path's end": "Al51 2.82 1.63 12.88; Al58 -1.41 -0.81 12.91; Al62 1.41 -0.81 12.89; Si65 3.33 2.68 17.61; C66 4.57 1.76 18.65; H67 5.36 1.35 18.02; H68 5.03 2.43 19.38; H69 4.09 0.93 19.18; C70 1.90 3.31 18.61; H71 1.16 3.80 17.97; H72 1.40 2.49 19.14; H73 2.24 4.04 19.36; C74 4.14 4.04 16.64; H75 4.94 3.65 16.01; H76 3.42 4.55 15.99; H77 4.57 4.79 17.31; Cl78 2.55 1.30 16.25"}, "run_times": ["search for the lowest product with the learned potential PET-MAD and D3(BJ), 2 runs (78 atoms): 164 to 307 s each on 16 vCPUs (AMD EPYC, Intel Xeon).", "first guesses at the step's saddles with the learned potential PET-MAD and D3(BJ), 2 runs (78 atoms): 260 to 373 s each on 16 vCPUs (AMD EPYC, Intel Xeon).", "relaxations with a learned potential, and not DFT, 2 runs (64 to 78 atoms): 4 to 37 s each on one shared H100.", "checks of the proposed structures with the learned potential PET-MAD and D3(BJ), 3 runs (78 atoms): 17 to 148 s each on 8 vCPUs (AMD EPYC, Intel Xeon).", "r²SCAN+rVV10 relaxation in our DFT code, with the learned potential PET-MAD choosing the steps, 9 runs (64 to 78 atoms): 28 to 383 s each on 16 vCPUs (AMD EPYC, Intel Xeon).", "r²SCAN+rVV10 single point in our DFT code, with a search for lower electronic states, 15 runs (64 to 78 atoms): 87 to 649 s each on 16 vCPUs (AMD EPYC, Intel Xeon).", "r²SCAN+rVV10 relaxation of a molecule in our DFT code, with the learned potential PET-MAD choosing the steps, 3 runs (14 atoms): 22 to 95 s each on 8 vCPUs (AMD EPYC, Intel Xeon).", "r²SCAN+rVV10 single point of a molecule in our DFT code, with a search for lower electronic states, 3 runs (14 atoms): 30 to 87 s each on 8 vCPUs (AMD EPYC, Intel Xeon).", "search for the step's paths with the learned potential PET-MAD and D3(BJ) (78 atoms): 3,896 s on 16 vCPUs (AMD EPYC).", "searches for saddles and their ends with a learned potential, and not DFT, 3 runs (78 atoms): 6 to 130 s each on one shared H100.", "turning groups about their bonds, with no energies: 3 s on 4 vCPUs (AMD EPYC).", "r²SCAN+rVV10 search for saddles and their ends in our DFT code, with the learned potential PET-MAD choosing the steps (78 atoms): 4,815 s on 16 vCPUs (AMD EPYC).", "rev-vdW-DF2 single point of a molecule in our DFT code, with a search for lower electronic states (14 atoms): 61 s on 8 vCPUs (Intel Xeon).", "RPBE single point of a molecule in our DFT code, with a search for lower electronic states (14 atoms): 37 s on 8 vCPUs (Intel Xeon).", "rev-vdW-DF2 single point in our DFT code, with a search for lower electronic states (78 atoms): 93 s on 16 vCPUs (AMD EPYC).", "RPBE single point in our DFT code, with a search for lower electronic states (78 atoms): 83 s on 16 vCPUs (AMD EPYC).", "rev-vdW-DF2 single points on 4 structures in our DFT code, with a search for lower electronic states (78 atoms): 419 s on 16 vCPUs (AMD EPYC).", "RPBE single points on 4 structures in our DFT code, with a search for lower electronic states (78 atoms): 459 s on 16 vCPUs (Intel Xeon).", "r²SCAN+rVV10 force constants by finite differences in our DFT code, 5 runs (64 to 78 atoms): 144 to 4,766 s each on 16 vCPUs (AMD EPYC, Intel Xeon).", "r²SCAN+rVV10 force constants by finite differences in our DFT code (14 atoms): 926 s on 8 vCPUs (Intel Xeon)."]}